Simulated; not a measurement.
{"material": "R-3c LaCuO₃(01-12) on P6₃/mmc Hf₃Al₃C₅(0001)", "family": "joints between two conductors", "design": {"substrate": "Hf3Al3C5", "film": "LaCuO3", "fit": 1}, "method": "One abrupt interface between two stoichiometric slabs in vacuum, at 0 K, with the film strained to the substrate. Indices are on the axes of each space group's standard setting. Each crystal was relaxed beforehand in r²SCAN+rVV10 in VASP. The learned potential PET-MAD ranked its faces and endings, and with D3 chose the arrangement, and but for magnetic metals and some other magnets set the film's thinning and inner displacements and each slab's far face, which DFT holds as they are. r²SCAN+rVV10 in our DFT code (PAW, 480 eV, dipole correction) relaxed up to 6 Å on each side of the interface, and the same atoms of each slab alone, for up to three pairs of endings. The values are those of the pair with the highest work of separation less the cost of its two cuts, which is the potential's less what the bare slabs gain in DFT.", "check_against_measurements": {"summary": "The works were compared with published values for 30 pairs. The 6 pairs of solid elements, whose values rest on estimated surface energies, were 0.27 J/m² off (root mean square), but the 24 of a metal on a carbide, nitride or boride, mostly measured as liquid drops and then raised by 28% (the median by which the solid metals' calculated surface energies exceed their liquids' measured surface tensions), were 1.3 J/m² too high on average, and their differences hardly beat predicting none (1.15 against 1.26 J/m²). The work functions of 41 faces, nearly all of elements, were 0.31 eV off, and 0.11 eV too low on average. Works between other compounds, and the distance, are unchecked. About a fifth of the library was added after this comparison: most of its magnets, ordered alloys and semimetals, every crystal of over 24 atoms, and those with Pr, Nd or a noble gas.", "properties": {"work of separation": {"bar": "missed, with an error in a change of 1.18 J/m², against a bar of 0.45 and 1.44 for predicting no change", "least_change_taken_as_resolved": "1.45 J/m²"}, "contact potential": {"bar": "missed, with an error in a change of 0.41 eV, against a bar of 0.30 and 0.82 for predicting no change", "least_change_taken_as_resolved": "0.45 eV"}}}, "warnings": ["Nothing tests how far the two crystals would react in time, or whether this interface could be grown. Other faces, endings or oxygen contents can give very different values."], "caution": "Some of these results are doubtful; see the notes after them.", "substrate": {"formula": "Hf3Al3C5", "space_group": "P6_3/mmc", "lattice_lengths_A": [3.312, 3.312, 27.327], "face": "(0001)", "cells_in_the_ending": 1, "outer_planes_before_relaxing": "Al, C at 0.7 Å, Hf at 2.2 Å", "on_the_relaxed_bare_face": "each element's outermost atom lies at a depth of 0.0 Å for Al, 0.6 Å for C and 2.2 Å for Hf", "bare_work_function_eV": 3.26}, "film": {"formula": "LaCuO3", "space_group": "R-3c", "lattice_lengths_A": [5.47, 5.47, 13.144], "face": "(01-12)", "cells_in_the_ending": 1, "outer_planes_before_relaxing": "Cu₂O₂, O₂ at 0.4 Å, La₂O₂ at 2.1 Å", "on_the_relaxed_bare_face": "each element's outermost atom lies at a depth of 0.0 Å for Cu, 0.1 Å for O and 1.6 Å for La", "note": "The lattice lengths are the unstrained crystal's, and the bare levels the strained film's.", "bare_work_function_eV": 6.51}, "fit": "3 cells of LaCuO₃(01-12) on 10 of Hf₃Al₃C₅(0001), with [2-1-10] along [1-100], in 95.0 Å² and 200 atoms; the film is strained by +4.9% and +2.2% in the plane and −2.6% along its normal", "values": {"work_of_separation_J_per_m2": 6.03, "shortest_distance_across_A": 1.75, "contact_potential_eV": 3.25}, "standard_errors": {}, "definitions": {"work_of_separation_J_per_m2": "The energy to part the interface into two relaxed slabs, with the film still strained.", "shortest_distance_across_A": "The shortest distance between an atom of the substrate and one of the film.", "contact_potential_eV": "The film's work function less the substrate's, on the bare faces that join."}, "search": ["the learned potential PET-MAD, with D3's dispersion, relaxed 32 placings of 4 pairs of endings, and has a work of separation of 6.38 J/m² for this one", "Hf₃Al₃C₅ ends, before relaxing and in one cell of its face, in Al, C at 0.7 Å, Hf at 2.2 Å", "LaCuO₃ ends, before relaxing and in one cell of its face, in Cu₂O₂, O₂ at 0.4 Å, La₂O₂ at 2.1 Å"], "other_endings": [], "bonding": "shortest distance across 1.75 Å (O–Al, the film's atom first); contacts within 1.17 times their covalent radii and 0.7 Å of both atoms' shortest: O–Al 14.7 per nm² at 1.75–1.96 Å, Cu–Al 3.2 per nm² at 2.36–2.47 Å", "structure": {"cell_A": [[0.0, 5.737, 0.0], [-16.561, 0.0, 0.0], [0.0, 0.0, 38.4]], "symbols": "Al C Al C Hf C Hf C Hf C Al Al C Al C Hf C Hf C Hf C Al Al C Al C Hf C Hf C Hf C Al Al C Al C Hf C Hf C Hf C Al Al C Al C Hf C Hf C Hf C Al Al C Al C Hf C Hf C Hf C Al Al C Al C Hf C Hf C Hf C Al Al C Al C Hf C Hf C Hf C Al Al C Al C Hf C Hf C Hf C Al Al C Al C Hf C Hf C Hf C Al La La O O O O Cu Cu O O La La O O O O Cu Cu O O La La O O O O Cu Cu O O La La O O O O Cu Cu O O La La O O O O Cu Cu O O La La O O O O Cu Cu O O La La O O O O Cu Cu O O La La O O O O Cu Cu O O La La O O O O Cu Cu O O", "substrate_atoms": 110, "positions_from_the_learned_potential_A": [[-13.25, 5.73, 7.5], [-11.6, 0.95, 7.72], [-11.59, 0.96, 9.68], [-13.25, 0.0, 10.59], [-13.25, 1.91, 11.97], [-11.59, 0.96, 13.27], [-13.25, 0.0, 14.63], [-13.26, 1.92, 15.95], [-11.59, 0.91, 17.3], [-13.28, 0.01, 18.59], [-13.21, 1.82, 19.5], [-14.91, 2.87, 7.5], [-13.25, 3.82, 7.72], [-13.25, 3.83, 9.68], [-14.9, 2.87, 10.59], [-14.91, 4.78, 11.97], [-13.25, 3.82, 13.27], [-14.9, 2.88, 14.63], [-14.9, 4.79, 15.95], [-13.24, 3.84, 17.3], [-14.88, 2.9, 18.68], [-14.91, 4.86, 19.48], [-9.94, 5.73, 7.5], [-8.28, 0.95, 7.72], [-8.28, 0.96, 9.68], [-9.94, 0.0, 10.59], [-9.94, 1.91, 11.97], [-8.28, 0.96, 13.27], [-9.93, 0.0, 14.62], [-9.93, 1.92, 15.95], [-8.27, 0.94, 17.3], [-9.94, 0.03, 18.56], [-9.97, 1.88, 19.54], [-11.6, 2.87, 7.5], [-9.94, 3.82, 7.72], [-9.94, 3.83, 9.68], [-11.59, 2.87, 10.59], [-11.59, 4.78, 11.97], [-9.94, 3.82, 13.27], [-11.59, 2.86, 14.63], [-11.59, 4.77, 15.96], [-9.93, 3.82, 17.26], [-11.58, 2.81, 18.66], [-11.42, 4.52, 19.75], [-6.63, 5.73, 7.5], [-4.97, 0.95, 7.72], [-4.97, 0.96, 9.68], [-6.62, 0.0, 10.59], [-6.63, 1.91, 11.97], [-4.97, 0.96, 13.27], [-6.62, 0.0, 14.63], [-6.63, 1.91, 15.95], [-4.97, 0.95, 17.28], [-6.59, 0.02, 18.65], [-6.62, 1.95, 19.52], [-8.28, 2.87, 7.5], [-6.63, 3.82, 7.72], [-6.62, 3.83, 9.68], [-8.28, 2.87, 10.59], [-8.28, 4.78, 11.97], [-6.62, 3.82, 13.27], [-8.28, 2.86, 14.63], [-8.28, 4.78, 15.96], [-6.65, 3.83, 17.29], [-8.3, 2.87, 18.68], [-8.41, 4.83, 19.68], [-3.32, 5.73, 7.5], [-1.66, 0.95, 7.72], [-1.65, 0.96, 9.68], [-3.31, 0.0, 10.59], [-3.31, 1.91, 11.97], [-1.66, 0.96, 13.27], [-3.31, 5.73, 14.63], [-3.32, 1.9, 15.94], [-1.64, 0.97, 17.25], [-3.31, 5.68, 18.63], [-3.25, 1.64, 19.72], [-4.97, 2.87, 7.5], [-3.31, 3.82, 7.72], [-3.31, 3.83, 9.68], [-4.97, 2.87, 10.59], [-4.97, 4.78, 11.97], [-3.31, 3.82, 13.27], [-4.98, 2.87, 14.62], [-4.98, 4.77, 15.95], [-3.31, 3.77, 17.27], [-4.98, 2.83, 18.62], [-4.92, 4.66, 19.48], [-0.0, 5.73, 7.5], [-14.91, 0.95, 7.72], [-14.9, 0.96, 9.68], [-16.56, 0.0, 10.59], [-0.0, 1.91, 11.97], [-14.91, 0.96, 13.27], [-16.56, 0.0, 14.62], [-16.56, 1.92, 15.95], [-14.93, 0.99, 17.28], [-0.03, 0.04, 18.66], [-0.16, 2.02, 19.71], [-1.66, 2.87, 7.5], [-0.0, 3.82, 7.72], [-16.56, 3.83, 9.68], [-1.66, 2.87, 10.59], [-1.66, 4.78, 11.97], [0.0, 3.82, 13.27], [-1.65, 2.88, 14.61], [-1.65, 4.79, 15.94], [-16.55, 3.82, 17.27], [-1.65, 2.9, 18.52], [-1.68, 4.75, 19.44], [-8.31, 0.16, 30.53], [-5.55, 3.35, 30.54], [-8.59, 3.58, 30.9], [-5.83, 5.68, 30.89], [-4.22, 1.47, 29.21], [-6.98, 2.05, 29.21], [-8.46, 3.17, 28.93], [-5.7, 0.35, 28.93], [-7.18, 4.91, 28.7], [-4.42, 4.35, 28.7], [-5.74, 3.15, 26.92], [-8.5, 0.37, 26.92], [-5.66, 0.72, 27.07], [-8.44, 2.8, 27.07], [-7.04, 4.41, 25.35], [-4.28, 4.85, 25.34], [-5.75, 0.34, 25.18], [-8.52, 3.17, 25.17], [-4.48, 2.01, 24.89], [-7.25, 1.53, 24.93], [-8.56, 0.23, 23.27], [-5.85, 3.29, 23.27], [-8.46, 3.52, 23.32], [-5.71, 5.73, 23.34], [-4.21, 1.58, 21.3], [-6.91, 1.97, 21.28], [-3.06, 3.25, 21.45], [-5.83, 0.35, 21.38], [-7.45, 4.9, 21.22], [-4.66, 4.51, 21.21], [-13.83, 0.16, 30.53], [-11.07, 3.35, 30.54], [-14.11, 3.58, 30.9], [-11.35, 5.68, 30.89], [-9.74, 1.47, 29.21], [-12.5, 2.05, 29.21], [-13.99, 3.17, 28.93], [-11.22, 0.35, 28.93], [-12.7, 4.91, 28.7], [-9.94, 4.35, 28.7], [-11.26, 3.15, 26.92], [-14.02, 0.37, 26.92], [-11.18, 0.72, 27.07], [-13.96, 2.8, 27.07], [-12.54, 4.41, 25.33], [-9.79, 4.81, 25.4], [-11.24, 0.32, 25.16], [-14.03, 3.19, 25.17], [-10.01, 1.99, 24.92], [-12.74, 1.49, 24.84], [-14.24, 0.29, 23.27], [-11.41, 3.27, 23.27], [-14.01, 3.58, 23.32], [-10.99, 5.6, 23.3], [-9.96, 1.64, 21.31], [-13.04, 1.69, 21.25], [-8.52, 3.09, 21.43], [-11.52, 0.48, 21.6], [-12.48, 4.53, 21.2], [-9.89, 4.32, 20.75], [-2.79, 0.16, 30.53], [-0.03, 3.35, 30.54], [-3.07, 3.58, 30.9], [-0.31, 5.68, 30.89], [-15.26, 1.47, 29.21], [-1.46, 2.05, 29.21], [-2.94, 3.17, 28.93], [-0.18, 0.35, 28.93], [-1.66, 4.91, 28.7], [-15.46, 4.35, 28.7], [-0.22, 3.15, 26.92], [-2.98, 0.37, 26.92], [-0.14, 0.72, 27.07], [-2.92, 2.8, 27.07], [-1.53, 4.44, 25.41], [-15.34, 4.84, 25.36], [-0.25, 0.33, 25.18], [-2.99, 3.2, 25.18], [-15.52, 1.99, 24.91], [-1.73, 1.54, 24.91], [-3.13, 0.28, 23.28], [-0.34, 3.28, 23.31], [-2.89, 3.59, 23.34], [-0.21, 5.71, 23.32], [-15.84, 2.02, 21.32], [-1.73, 1.64, 20.83], [-14.17, 3.27, 21.38], [-0.33, 0.29, 21.41], [-1.64, 4.57, 21.18], [-15.24, 4.87, 21.2]], "relaxed_positions_A": [[-13.25, 5.73, 7.5], [-11.6, 0.95, 7.72], [-11.59, 0.96, 9.68], [-13.25, 0.0, 10.59], [-13.25, 1.91, 11.97], [-11.59, 0.96, 13.27], [-13.25, 0.0, 14.63], [-13.25, 1.92, 15.95], [-11.6, 0.91, 17.3], [-13.29, 0.01, 18.59], [-13.2, 1.83, 19.52], [-14.91, 2.87, 7.5], [-13.25, 3.82, 7.72], [-13.25, 3.83, 9.68], [-14.9, 2.87, 10.59], [-14.91, 4.78, 11.97], [-13.25, 3.82, 13.27], [-14.9, 2.88, 14.63], [-14.9, 4.79, 15.95], [-13.24, 3.84, 17.31], [-14.88, 2.91, 18.69], [-14.92, 4.87, 19.5], [-9.94, 5.73, 7.5], [-8.28, 0.95, 7.72], [-8.28, 0.96, 9.68], [-9.94, 0.0, 10.59], [-9.94, 1.91, 11.97], [-8.28, 0.96, 13.27], [-9.94, 0.0, 14.62], [-9.93, 1.91, 15.94], [-8.28, 0.94, 17.3], [-9.93, 0.03, 18.56], [-9.97, 1.87, 19.55], [-11.6, 2.87, 7.5], [-9.94, 3.82, 7.72], [-9.94, 3.83, 9.68], [-11.59, 2.87, 10.59], [-11.59, 4.78, 11.97], [-9.94, 3.82, 13.27], [-11.59, 2.86, 14.64], [-11.59, 4.77, 15.96], [-9.93, 3.82, 17.27], [-11.58, 2.81, 18.66], [-11.42, 4.52, 19.76], [-6.63, 5.73, 7.5], [-4.97, 0.95, 7.72], [-4.97, 0.96, 9.68], [-6.62, 0.0, 10.59], [-6.63, 1.91, 11.97], [-4.97, 0.96, 13.27], [-6.62, 0.0, 14.63], [-6.62, 1.91, 15.95], [-4.97, 0.95, 17.29], [-6.59, 0.01, 18.65], [-6.64, 1.95, 19.54], [-8.28, 2.87, 7.5], [-6.63, 3.82, 7.72], [-6.62, 3.83, 9.68], [-8.28, 2.87, 10.59], [-8.28, 4.78, 11.97], [-6.62, 3.82, 13.27], [-8.28, 2.86, 14.63], [-8.28, 4.78, 15.96], [-6.64, 3.83, 17.3], [-8.3, 2.87, 18.68], [-8.39, 4.83, 19.68], [-3.32, 5.73, 7.5], [-1.66, 0.95, 7.72], [-1.65, 0.96, 9.68], [-3.31, 0.0, 10.59], [-3.31, 1.91, 11.97], [-1.66, 0.96, 13.27], [-3.31, 5.73, 14.63], [-3.32, 1.9, 15.95], [-1.65, 0.98, 17.26], [-3.31, 5.68, 18.64], [-3.29, 1.63, 19.74], [-4.97, 2.87, 7.5], [-3.31, 3.82, 7.72], [-3.31, 3.83, 9.68], [-4.97, 2.87, 10.59], [-4.97, 4.78, 11.97], [-3.31, 3.82, 13.27], [-4.98, 2.87, 14.63], [-4.98, 4.78, 15.95], [-3.31, 3.78, 17.27], [-4.99, 2.83, 18.64], [-4.9, 4.66, 19.51], [-0.0, 5.73, 7.5], [-14.91, 0.95, 7.72], [-14.9, 0.96, 9.68], [-16.56, 0.0, 10.59], [-0.0, 1.91, 11.97], [-14.91, 0.96, 13.27], [-16.56, 0.0, 14.63], [-16.56, 1.92, 15.95], [-14.92, 0.99, 17.29], [-0.03, 0.05, 18.66], [-0.14, 2.03, 19.71], [-1.66, 2.87, 7.5], [-0.0, 3.82, 7.72], [-16.56, 3.83, 9.68], [-1.66, 2.87, 10.59], [-1.66, 4.78, 11.97], [0.0, 3.82, 13.27], [-1.66, 2.88, 14.61], [-1.65, 4.79, 15.93], [-16.55, 3.83, 17.28], [-1.64, 2.91, 18.51], [-1.68, 4.76, 19.45], [-8.29, 0.17, 30.55], [-5.53, 3.36, 30.55], [-8.57, 3.59, 30.91], [-5.81, 5.68, 30.91], [-4.2, 1.48, 29.22], [-6.96, 2.06, 29.22], [-8.44, 3.18, 28.95], [-5.68, 0.36, 28.95], [-7.16, 4.92, 28.71], [-4.4, 4.36, 28.72], [-5.71, 3.16, 26.93], [-8.48, 0.37, 26.93], [-5.64, 0.72, 27.09], [-8.42, 2.81, 27.09], [-7.02, 4.36, 25.34], [-4.27, 4.9, 25.35], [-5.75, 0.33, 25.19], [-8.51, 3.18, 25.18], [-4.48, 2.07, 24.9], [-7.25, 1.46, 24.94], [-8.57, 0.23, 23.25], [-5.85, 3.28, 23.24], [-8.46, 3.52, 23.32], [-5.7, 5.72, 23.35], [-4.22, 1.57, 21.33], [-6.94, 1.95, 21.29], [-3.04, 3.22, 21.47], [-5.83, 0.33, 21.4], [-7.42, 4.87, 21.22], [-4.63, 4.49, 21.24], [-13.81, 0.17, 30.55], [-11.05, 3.36, 30.55], [-14.09, 3.59, 30.91], [-11.33, 5.68, 30.91], [-9.72, 1.48, 29.22], [-12.48, 2.06, 29.22], [-13.96, 3.18, 28.95], [-11.2, 0.36, 28.95], [-12.68, 4.92, 28.71], [-9.92, 4.36, 28.72], [-11.24, 3.16, 26.93], [-14.0, 0.37, 26.93], [-11.16, 0.72, 27.09], [-13.94, 2.81, 27.09], [-12.53, 4.38, 25.34], [-9.77, 4.84, 25.42], [-11.22, 0.3, 25.17], [-14.01, 3.21, 25.17], [-10.02, 2.03, 24.93], [-12.74, 1.45, 24.84], [-14.27, 0.32, 23.24], [-11.41, 3.26, 23.25], [-14.01, 3.59, 23.33], [-10.98, 5.59, 23.31], [-9.96, 1.64, 21.31], [-13.02, 1.7, 21.28], [-8.54, 3.09, 21.44], [-11.52, 0.46, 21.61], [-12.49, 4.52, 21.2], [-9.88, 4.35, 20.76], [-2.76, 0.17, 30.55], [-0.01, 3.36, 30.55], [-3.05, 3.59, 30.91], [-0.29, 5.68, 30.91], [-15.24, 1.48, 29.22], [-1.44, 2.06, 29.22], [-2.92, 3.18, 28.95], [-0.16, 0.36, 28.95], [-1.64, 4.92, 28.71], [-15.44, 4.36, 28.72], [-0.19, 3.16, 26.93], [-2.96, 0.37, 26.93], [-0.12, 0.72, 27.09], [-2.9, 2.81, 27.09], [-1.52, 4.41, 25.42], [-15.33, 4.88, 25.36], [-0.24, 0.34, 25.2], [-2.98, 3.21, 25.2], [-15.52, 2.04, 24.91], [-1.73, 1.5, 24.92], [-3.14, 0.26, 23.27], [-0.34, 3.3, 23.29], [-2.88, 3.59, 23.36], [-0.21, 5.71, 23.33], [-15.83, 2.0, 21.34], [-1.73, 1.66, 20.8], [-14.18, 3.26, 21.4], [-0.36, 0.31, 21.43], [-1.63, 4.57, 21.2], [-15.27, 4.85, 21.21]], "largest_force_eV_per_A": 0.02}, "notes_on_the_results": {"warnings": ["Hf₃Al₃C₅ has few states at its Fermi level, which its faces, strain or doping can therefore move, and it's calculated without spin–orbit coupling.", "The crystals have begun to react or mix, and the values include that. These atoms have lost at least half of their shortest bonds to their own crystal, and are bonded to the other: 1 O of LaCuO₃ (from Cu to Al)."]}, "run_times": ["structure search with the learned potential PET-MAD and D3 (200 atoms): 631 s on 16 vCPUs (AMD EPYC).", "r²SCAN+rVV10 relaxation of a slab in our DFT code, 3 runs (90 to 200 atoms): 157 to 1,173 s each on 16 vCPUs (AMD EPYC, Intel Xeon).", "r²SCAN+rVV10 single point of a slab in our DFT code (200 atoms): 434 s on 60 vCPUs (AMD EPYC).", "r²SCAN+rVV10 single point of a slab in our DFT code, 2 runs (90 to 110 atoms): 294 to 319 s each on 16 vCPUs (AMD EPYC)."]}